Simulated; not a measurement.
{"material": "amorphous Ge₂₅Sb₂₅Se₂₈Te₂₂", "family": "selector and phase-change alloys", "design": {"base": "Sb", "second": "Ge", "second_percent": 25, "third": "Se", "third_percent": 28, "fourth": "Te", "fourth_percent": 22}, "nominal_atomic_percent": {"Ge": 25.0, "Sb": 25.0, "Se": 28.0, "Te": 22.0}, "method": "One cell of this glass, which learned potentials quenched from the melt and DFT then relaxed. One cell's values scatter about the glass's. The melts were cooled under a load, which was chosen to bring six trial glasses near their measured densities. So fast a quench leaves more disorder than a real glass has, and the composition may really crystallise or unmix. VASP then calculated the cells in r²SCAN+rVV10 at one k-point, without spin. A cell counts as relaxed if no force is over 0.15 eV/Å. A learned potential proposes how the ions follow a strain or a field, and directions in which it slides are pinned. That can leave one cell's modulus a fifth too high. The moduli are Voigt's averages, an upper bound. Neighbours are counted within 0.4 Å of the sum of their covalent radii but not across four-membered rings, and their means are over the atoms. The mean bond length averages each kind of bond's median. The formation energy is from the elements' crystals and molecules, whose runs had their own cutoff and k-meshes, with no correction. The electrons' responses are plain r²SCAN's. The spectrum is of independent electrons on a finer mesh, with the empty bands raised by HSE06's shift. Tauc's line is fitted where α is 100,000 to 400,000 per cm. The index is at 1550 nm, from that spectrum alone. The index leaves out the defects' absorption, below the Tauc gap or under 0.25 eV in r²SCAN. A nearly gapless cell's index can be a fifth from the others'.", "check_against_measurements": {"summary": "Against measurements on chalcogenide films and glasses, this method's mean error, and its root-mean-square error in a change, were: density 3% low and 4% (32 cases, and 1 with no value); Young's modulus 14% low and 20% (32 cases); index 7% high and 11% (18 cases); dielectric constant κ 4% high and 24% (8 cases, and 2 with no value); Tauc gap 22% low and 29% (27 cases). Over amorphous materials of all sorts, they were 1% high and 2% for 50 bond lengths, and 1% high and 13% for 53 coordination numbers. Between like materials the Tauc gap did no better than predicting no change. There were too few cases to judge dielectric constant κ. No formation energy or thermal conductivity was compared.", "properties": {"density": {"bar": "met", "least_change_taken_as_resolved": "10%"}, "Young's modulus": {"bar": "missed, with an error in a change of 20%, against a bar of 13% and 44% for predicting no change", "least_change_taken_as_resolved": "22%"}, "refractive index": {"bar": "missed, with an error in a change of 11%, against a bar of 3.5% and 22% for predicting no change", "least_change_taken_as_resolved": "13%"}, "mean bond length": {"bar": "missed, with an error in a change of 2.7% among films, against a bar of 2% and 22% for predicting no change", "least_change_taken_as_resolved": "4%"}, "mean coordination number": {"bar": "missed, with an error in a change of 13% (15% among films), against a bar of 10% and 69% for predicting no change", "least_change_taken_as_resolved": "17%"}}, "failed": {"Tauc gap, between like materials": "an error in a change of 29%, against a bar of 9% and 24% for predicting no change"}}, "doubts": ["Its gap in r²SCAN is under 0.25 eV on the spectrum's finer mesh, and defect levels often inflate such a cell's ε∞, which here is 15.6."], "atoms_in_the_cell": {"Ge": 26, "Sb": 26, "Se": 29, "Te": 23}, "density_g_per_cm3": 5.226, "youngs_modulus_gpa": 21.544, "mean_coordination": 2.865, "mean_bond_length_angstrom": 2.658, "formation_energy_ev_per_atom": -0.035, "static_dielectric_constant": 29.487, "refractive_index": 4.346, "tauc_gap_ev": 0.726, "bulk_modulus_gpa": 17.298, "shear_modulus_gpa": 8.335, "electronic_dielectric_constant": 15.603, "hse06_gap_between_levels_at_gamma_ev": 0.563, "failures": [], "structure_from_the_learned_potential": {"cubic_cell_side_angstrom": 14.669, "positions_angstrom": {"Ge": [[13.462, 1.553, 3.822], [11.035, 2.187, 7.802], [12.48, 2.437, 10.008], [13.204, 4.37, 5.766], [7.069, 0.965, 8.924], [8.056, 3.233, 5.952], [9.451, 7.55, 5.442], [1.48, 6.572, 1.821], [11.128, 2.169, 3.215], [9.707, 5.058, 5.453], [8.954, 9.618, 4.182], [0.149, 13.193, 5.284], [1.728, 4.364, 4.567], [3.413, 7.143, 8.144], [12.359, 10.289, 4.537], [11.949, 0.219, 11.115], [5.004, 14.112, 1.034], [6.881, 11.126, 1.861], [8.791, 11.821, 5.528], [1.236, 9.249, 13.996], [7.384, 3.614, 13.245], [10.417, 4.501, 12.146], [5.66, 10.248, 12.884], [13.606, 13.678, 14.308], [2.66, 1.054, 3.84], [2.816, 14.518, 14.609]], "Sb": [[13.028, 7.952, 11.287], [11.363, 12.254, 14.191], [5.841, 4.026, 4.666], [9.299, 8.455, 11.785], [0.573, 6.382, 5.852], [0.751, 1.571, 12.325], [1.152, 12.606, 0.745], [12.016, 8.409, 13.937], [10.54, 1.424, 0.686], [4.404, 3.093, 0.847], [12.228, 11.651, 8.348], [7.672, 2.584, 1.108], [10.83, 13.514, 2.095], [8.589, 7.839, 14.581], [10.359, 8.309, 8.734], [5.298, 1.389, 3.003], [1.076, 10.325, 10.244], [8.052, 13.301, 10.028], [12.62, 6.249, 1.002], [7.058, 14.305, 14.016], [6.414, 12.204, 7.847], [3.403, 3.946, 9.599], [5.473, 1.861, 13.009], [6.15, 5.726, 11.955], [2.983, 14.345, 7.785], [2.031, 10.132, 6.873]], "Se": [[12.691, 4.285, 11.575], [9.191, 6.02, 10.775], [13.221, 1.331, 0.079], [3.21, 5.368, 2.961], [1.559, 5.856, 8.879], [2.725, 8.426, 0.988], [8.303, 3.022, 8.384], [3.074, 7.741, 5.832], [13.869, 9.815, 0.428], [3.69, 4.728, 12.121], [11.258, 14.042, 8.95], [4.63, 11.807, 1.666], [10.293, 14.125, 12.718], [11.477, 4.521, 3.857], [13.073, 10.58, 11.08], [4.111, 12.446, 9.111], [2.042, 1.979, 0.616], [5.168, 1.638, 10.156], [2.095, 11.322, 13.256], [14.243, 14.149, 2.997], [8.187, 7.64, 7.481], [2.857, 0.021, 12.189], [9.082, 2.568, 11.845], [6.885, 9.12, 3.114], [3.682, 9.337, 9.039], [0.073, 9.013, 8.178], [14.526, 7.27, 3.451], [9.754, 10.792, 8.619], [0.09, 3.417, 3.045]], "Te": [[8.105, 13.116, 3.089], [0.649, 12.684, 8.307], [6.155, 0.079, 6.605], [0.325, 5.29, 14.514], [10.213, 5.008, 0.012], [5.803, 12.944, 11.821], [9.461, 1.176, 4.978], [7.762, 4.908, 2.78], [11.352, 4.978, 7.655], [1.169, 7.727, 11.854], [5.436, 5.544, 8.417], [0.405, 2.18, 9.554], [13.673, 1.754, 6.421], [2.971, 13.293, 5.099], [6.784, 9.155, 10.677], [3.055, 2.697, 6.016], [11.441, 12.557, 5.524], [10.932, 9.631, 2.432], [14.198, 13.685, 11.718], [11.951, 8.202, 6.151], [8.032, 10.748, 14.174], [5.868, 7.165, 14.376], [0.276, 10.679, 4.277]]}}, "structure_relaxed_by_dft": {"cubic_cell_side_angstrom": 14.837, "positions_angstrom": {"Ge": [[13.584, 1.624, 3.902], [10.992, 2.219, 7.857], [12.556, 2.415, 10.101], [13.168, 4.524, 5.975], [7.098, 0.977, 9.011], [8.149, 3.312, 6.008], [9.609, 7.675, 5.617], [1.297, 6.692, 1.913], [11.235, 2.232, 3.248], [9.524, 5.221, 5.085], [9.07, 9.683, 4.26], [0.291, 13.413, 5.362], [1.578, 4.434, 4.644], [3.289, 7.223, 8.328], [12.768, 10.085, 4.459], [12.13, 0.154, 11.258], [5.088, 14.229, 1.151], [7.023, 11.195, 1.844], [9.115, 11.945, 5.528], [1.194, 9.424, 14.29], [7.585, 3.636, 13.199], [10.56, 4.402, 12.259], [5.781, 10.405, 12.936], [13.737, 13.868, 14.557], [2.754, 1.257, 3.863], [2.959, 14.715, 14.719]], "Sb": [[13.231, 8.235, 11.41], [11.447, 12.439, 14.409], [5.906, 4.122, 4.742], [9.393, 8.319, 11.968], [0.479, 6.503, 5.918], [0.822, 1.678, 12.415], [1.162, 12.925, 0.84], [12.075, 8.77, 13.99], [10.651, 1.388, 0.675], [4.585, 3.261, 0.894], [12.438, 11.679, 8.481], [7.513, 2.459, 0.833], [10.995, 13.719, 2.159], [8.54, 7.813, 14.785], [10.35, 8.354, 8.921], [5.42, 1.61, 3.151], [1.303, 10.472, 10.314], [8.109, 13.485, 10.193], [12.489, 6.514, 0.893], [7.108, 14.577, 14.216], [6.842, 12.29, 7.78], [3.287, 4.007, 9.726], [5.553, 1.88, 13.17], [6.14, 5.653, 11.917], [3.381, 14.503, 7.831], [2.114, 10.469, 6.874]], "Se": [[12.845, 4.229, 11.733], [9.249, 5.912, 10.941], [13.279, 1.346, 0.157], [3.024, 5.413, 2.971], [1.441, 5.906, 9.044], [2.647, 8.495, 1.096], [8.335, 3.045, 8.441], [2.996, 7.83, 6.015], [13.984, 9.868, 0.579], [3.644, 4.789, 12.225], [11.621, 14.117, 9.053], [4.799, 11.778, 1.434], [10.434, 14.322, 12.888], [11.601, 4.603, 3.886], [13.325, 10.84, 11.192], [4.386, 12.288, 8.681], [2.234, 2.009, 0.644], [5.167, 1.684, 10.12], [2.07, 11.515, 13.609], [14.387, 14.359, 3.126], [8.201, 7.815, 7.562], [2.949, 0.165, 12.267], [9.276, 2.47, 11.78], [6.951, 9.257, 3.187], [3.745, 9.216, 9.511], [0.197, 9.27, 8.264], [14.513, 7.383, 3.558], [9.98, 10.906, 8.888], [0.094, 3.404, 3.041]], "Te": [[8.286, 13.212, 3.084], [0.941, 12.887, 8.406], [6.339, 0.052, 6.645], [0.082, 5.433, 14.783], [10.252, 4.962, 14.803], [5.834, 12.965, 11.853], [9.611, 1.262, 5.085], [7.914, 5.097, 2.964], [11.335, 4.915, 7.796], [1.103, 7.897, 12.12], [5.316, 5.588, 8.494], [0.363, 2.121, 9.641], [13.652, 1.897, 6.495], [3.095, 13.667, 5.081], [6.943, 9.095, 10.816], [2.935, 2.828, 6.133], [11.792, 12.424, 5.509], [10.923, 9.527, 2.441], [14.436, 13.932, 11.998], [12.054, 8.322, 6.465], [8.159, 10.736, 14.322], [5.898, 6.951, 14.476], [0.692, 10.927, 4.371]]}}, "run_times": ["melt and quench on a learned NEP in LAMMPS, and an anneal on PET-MAD-S 1.6, 6 runs (96 to 104 atoms): 905 to 1,396 s each on 4 vCPUs (AMD EPYC).", "r²SCAN+rVV10 relaxation in VASP, 6 runs (96 to 104 atoms): 670 to 2,242 s each on 16 vCPUs (AMD EPYC).", "r²SCAN response to a field in VASP, with no result: 6,214 s on 16 vCPUs (AMD EPYC).", "r²SCAN+rVV10 elastic constants in VASP, 6 runs (96 to 104 atoms): 800 to 2,424 s each on 16 vCPUs (AMD EPYC).", "HSE06 levels in VASP, 4 runs (96 to 104 atoms): 202 to 351 s each on 16 vCPUs (AMD EPYC).", "r²SCAN optical spectrum in VASP, 4 runs (96 to 104 atoms): 440 to 820 s each on 16 vCPUs (AMD EPYC, Intel Xeon).", "r²SCAN response to a field in VASP, 3 runs (96 to 104 atoms): 3,232 to 4,228 s each on 16 vCPUs (AMD EPYC, Intel Xeon).", "r²SCAN+rVV10 force constants in VASP, 3 runs (96 to 104 atoms): 713 to 943 s each on 16 vCPUs (AMD EPYC, Intel Xeon)."]}